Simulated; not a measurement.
{"material": "amorphous Ca₀.₉Sc₀.₁O₁.₀₅ on Si", "family": "amorphous insulators on silicon, germanium and other cubic channels", "design": {"channel": "Si", "host": "Ca", "guest": "Sc", "share": 0.1, "nitrogen": 0}, "what": "one cell of amorphous Ca₀.₉Sc₀.₁O₁.₀₅", "formula": "Ca50Sc6O59", "method": "Quenched from the melt with the learned potential PET-MAD, which also gave the vibrations, and relaxed with its cell in r²SCAN (our DFT code). The gap with vibrations is from one snapshot, so its difference from the gap at rest is noisy. A gap is at Γ. It passes over one filled level for every 20 anions, and up to as many empty ones that are spread over fewer than ten atoms. The optical permittivity is from r²SCAN in VASP.", "check_against_measurements": {"summary": "This method failed its check, against internal photoemission from one group on 12 channels and photoemission from seven groups on silicon. Between channels, a change in the insulator's conduction edge over the channel's valence edge was 0.68 eV off (root mean square), where 0.5 was allowed and predicting no change gives 0.70. A change of insulator was 0.69 eV off for electrons, against 0.64, and 0.87 for holes, against 0.92. Without silica, both were about twice as far off as predicting no change. Against internal photoemission, the conduction edges of insulators other than silica lay 0.5 eV too low on silicon, on average, and 0.5 eV too high on germanium. Barriers for holes were 0.7 eV too high on average, and Al₂O₃'s and HfO₂'s on silicon 0.9 to 2.3 eV too high. Nine of the alloy channels weren't compared, SiGe among them. The channel's gap, which the barrier for electrons subtracts, is unchecked, as are the density, the permittivity and the bonds.", "properties": {}}, "caveats": ["By our own rule, a cell is partly crystallised if its cations' strongest Bragg peak is over half a perfect crystal's. Glassy ones have 0.15 to 0.4 of it, and some lie between.", "The hybrid's gaps of these glasses can miss those of real films by about 2 eV either way. Silica's is 9.9 eV against a measured 8.9 (Afanas'ev and Stesmans, 2000)."], "quench_ps": 13.8, "partly_crystallised": false, "gap_ev": {"r2scan": 3.16, "hse06": 4.116, "dielectric_dependent_pbe0": 5.224, "dielectric_dependent_pbe0_with_vibrations": 4.86}, "cations": {"Ca": {"anions_around": 5.4, "median_bond_angstrom": 2.348}, "Sc": {"anions_around": 4.833, "median_bond_angstrom": 2.055}}, "largest_force_left_ev_angstrom": 0.146, "structure_from_learned_potential": {"lattice_angstrom": [[12.334, 0.0, 0.0], [0.0, 12.334, 0.0], [0.0, 0.0, 12.334]], "sites_fractional": [["Ca", 0.3016, 0.1574, 0.2039], ["Ca", 0.1871, 0.9201, 0.0671], ["Ca", 0.9265, 0.9367, 0.9548], ["Ca", 0.2603, 0.1366, 0.955], ["Ca", 0.3308, 0.78, 0.5676], ["O", 0.1623, 0.7184, 0.5502], ["O", 0.0036, 0.7745, 0.7564], ["O", 0.3834, 0.1191, 0.8102], ["Ca", 0.0998, 0.5809, 0.4599], ["Ca", 0.455, 0.0032, 0.6941], ["O", 0.4644, 0.319, 0.8902], ["O", 0.4866, 0.3857, 0.6325], ["Ca", 0.3725, 0.5683, 0.8142], ["O", 0.7054, 0.6852, 0.5805], ["O", 0.295, 0.9224, 0.6702], ["O", 0.2628, 0.2044, 0.5945], ["O", 0.414, 0.1622, 0.0511], ["O", 0.379, 0.8918, 0.0903], ["O", 0.683, 0.6844, 0.2973], ["Ca", 0.6001, 0.3709, 0.7795], ["O", 0.5168, 0.0545, 0.5264], ["Ca", 0.165, 0.8475, 0.7867], ["Ca", 0.6505, 0.5148, 0.2602], ["Ca", 0.6149, 0.3908, 0.4948], ["Ca", 0.6747, 0.9307, 0.9071], ["Ca", 0.8652, 0.2725, 0.3103], ["Ca", 0.87, 0.6664, 0.67], ["O", 0.0068, 0.282, 0.4867], ["Sc", 0.1511, 0.4086, 0.8662], ["Ca", 0.1427, 0.3615, 0.5897], ["O", 0.778, 0.9006, 0.0567], ["Ca", 0.3279, 0.8741, 0.2711], ["Ca", 0.5037, 0.0256, 0.1294], ["O", 0.9956, 0.5223, 0.6115], ["O", 0.7418, 0.3657, 0.9102], ["O", 0.2864, 0.3353, 0.2012], ["O", 0.5139, 0.5189, 0.4138], ["Ca", 0.3756, 0.4979, 0.5449], ["O", 0.2606, 0.4762, 0.9583], ["Ca", 0.3851, 0.3741, 0.0475], ["O", 0.4197, 0.0368, 0.3002], ["Ca", 0.6574, 0.1423, 0.6015], ["O", 0.8993, 0.252, 0.7352], ["Ca", 0.7738, 0.0763, 0.1287], ["Ca", 0.9095, 0.1536, 0.5823], ["O", 0.0306, 0.0531, 0.7147], ["O", 0.5489, 0.5459, 0.8464], ["O", 0.235, 0.4566, 0.7211], ["O", 0.6426, 0.0144, 0.2693], ["Ca", 0.932, 0.45, 0.0348], ["Ca", 0.944, 0.6903, 0.9196], ["O", 0.8179, 0.8963, 0.8048], ["Sc", 0.0105, 0.191, 0.8311], ["O", 0.1743, 0.2398, 0.8196], ["O", 0.1458, 0.8691, 0.2582], ["O", 0.8901, 0.8217, 0.5618], ["Ca", 0.6877, 0.5543, 0.955], ["Ca", 0.1246, 0.1295, 0.5021], ["O", 0.9992, 0.0144, 0.4596], ["Sc", 0.5061, 0.1673, 0.9044], ["O", 0.5379, 0.8884, 0.8009], ["O", 0.5221, 0.4322, 0.1518], ["Sc", 0.5339, 0.9521, 0.4016], ["O", 0.2221, 0.4433, 0.4456], ["O", 0.9877, 0.367, 0.2028], ["Ca", 0.1438, 0.3366, 0.3116], ["Ca", 0.8185, 0.9833, 0.4232], ["O", 0.7663, 0.4898, 0.1148], ["Ca", 0.0141, 0.2115, 0.0903], ["Ca", 0.4186, 0.4089, 0.2988], ["Ca", 0.1215, 0.6186, 0.712], ["O", 0.2244, 0.972, 0.8973], ["O", 0.5112, 0.2698, 0.3844], ["O", 0.9199, 0.1182, 0.9495], ["Ca", 0.2205, 0.076, 0.7283], ["O", 0.9936, 0.6087, 0.095], ["O", 0.9786, 0.6565, 0.3567], ["Ca", 0.8719, 0.4154, 0.5292], ["Ca", 0.0009, 0.7658, 0.1951], ["Ca", 0.8645, 0.43, 0.7845], ["Ca", 0.9006, 0.5287, 0.2474], ["O", 0.4311, 0.6431, 0.6317], ["O", 0.709, 0.2339, 0.2102], ["O", 0.0171, 0.326, 0.9328], ["Ca", 0.0628, 0.0357, 0.2781], ["O", 0.2644, 0.7141, 0.8607], ["O", 0.6392, 0.0993, 0.9913], ["O", 0.6119, 0.1756, 0.7706], ["O", 0.6649, 0.8715, 0.4495], ["O", 0.9213, 0.1239, 0.218], ["O", 0.432, 0.824, 0.4125], ["O", 0.8127, 0.6004, 0.8358], ["Ca", 0.7664, 0.1883, 0.8662], ["Ca", 0.3578, 0.293, 0.7318], ["Ca", 0.7229, 0.8404, 0.221], ["Ca", 0.3827, 0.857, 0.9027], ["O", 0.7464, 0.1869, 0.4455], ["O", 0.7922, 0.0206, 0.6161], ["O", 0.0501, 0.8164, 0.013], ["O", 0.1564, 0.0971, 0.1078], ["O", 0.7857, 0.4408, 0.375], ["O", 0.2004, 0.1577, 0.352], ["O", 0.0544, 0.5437, 0.8704], ["Ca", 0.3771, 0.1624, 0.4507], ["Ca", 0.6925, 0.8598, 0.6328], ["O", 0.7307, 0.427, 0.645], ["Sc", 0.6303, 0.1748, 0.3302], ["Ca", 0.5652, 0.6949, 0.4416], ["Ca", 0.6583, 0.3398, 0.0774], ["Ca", 0.6002, 0.5835, 0.6799], ["Ca", 0.8115, 0.7211, 0.4225], ["Ca", 0.0389, 0.8309, 0.4442], ["Ca", 0.1626, 0.6279, 0.9989], ["Sc", 0.923, 0.921, 0.6863], ["O", 0.8799, 0.8583, 0.3059]]}, "structure_after_r2scan": {"lattice_angstrom": [[11.993, 0.254, 0.986], [0.254, 12.358, -0.043], [0.986, -0.043, 12.041]], "sites_fractional": [["Ca", 0.2936, 0.1926, 0.1566], ["Ca", 0.258, 0.9118, 0.0742], ["Ca", 0.9592, 0.9194, 0.9307], ["Ca", 0.271, 0.0951, 0.9137], ["Ca", 0.3688, 0.7399, 0.6146], ["O", 0.2303, 0.6701, 0.5484], ["O", 0.0191, 0.7411, 0.8351], ["O", 0.4282, 0.1183, 0.7764], ["Ca", 0.1042, 0.6041, 0.4591], ["Ca", 0.4336, 0.9484, 0.7233], ["O", 0.4896, 0.2988, 0.9493], ["O", 0.4809, 0.3481, 0.6567], ["Ca", 0.3772, 0.5213, 0.7713], ["O", 0.7435, 0.7105, 0.5822], ["O", 0.2817, 0.8984, 0.6453], ["O", 0.1931, 0.2227, 0.547], ["O", 0.4044, 0.09, 0.0266], ["O", 0.4406, 0.8329, 0.0942], ["O", 0.7258, 0.6964, 0.3153], ["Ca", 0.5941, 0.3689, 0.7923], ["O", 0.4169, 0.0937, 0.5257], ["Ca", 0.182, 0.8452, 0.815], ["Ca", 0.6328, 0.536, 0.2544], ["Ca", 0.5992, 0.4196, 0.5179], ["Ca", 0.6887, 0.9039, 0.9127], ["Ca", 0.8266, 0.3011, 0.3281], ["Ca", 0.8952, 0.7218, 0.712], ["O", 0.9453, 0.3339, 0.48], ["Sc", 0.1474, 0.3859, 0.857], ["Ca", 0.0956, 0.3763, 0.58], ["O", 0.7979, 0.8602, 0.0391], ["Ca", 0.3726, 0.8117, 0.2793], ["Ca", 0.5049, 0.0026, 0.1372], ["O", 0.989, 0.5493, 0.6214], ["O", 0.7333, 0.371, 0.9291], ["O", 0.2692, 0.3696, 0.1667], ["O", 0.4909, 0.5011, 0.395], ["Ca", 0.3404, 0.5102, 0.5261], ["O", 0.2465, 0.4766, 0.9242], ["Ca", 0.3814, 0.4432, 0.0244], ["O", 0.3979, 0.9862, 0.3098], ["Ca", 0.5614, 0.1552, 0.6151], ["O", 0.9283, 0.2581, 0.7518], ["Ca", 0.788, 0.0775, 0.1346], ["Ca", 0.8103, 0.2497, 0.6187], ["O", 0.0546, 0.0142, 0.7743], ["O", 0.5066, 0.5591, 0.8789], ["O", 0.2266, 0.4353, 0.6913], ["O", 0.6373, 0.0185, 0.2879], ["Ca", 0.9218, 0.4345, 0.0353], ["Ca", 0.8698, 0.68, 0.9843], ["O", 0.832, 0.9079, 0.7685], ["Sc", 0.024, 0.1752, 0.8465], ["O", 0.1887, 0.2109, 0.7978], ["O", 0.1832, 0.8412, 0.2848], ["O", 0.9806, 0.823, 0.565], ["Ca", 0.6484, 0.5386, 0.9837], ["Ca", 0.0364, 0.1679, 0.4684], ["O", 0.1027, 0.0111, 0.5218], ["Sc", 0.5198, 0.1476, 0.9008], ["O", 0.569, 0.831, 0.7884], ["O", 0.5199, 0.4675, 0.1355], ["Sc", 0.4997, 0.9646, 0.4323], ["O", 0.2108, 0.4527, 0.4208], ["O", 0.9578, 0.375, 0.2022], ["Ca", 0.1113, 0.3723, 0.2924], ["Ca", 0.7868, 0.0402, 0.4105], ["O", 0.769, 0.5536, 0.1], ["Ca", 0.0188, 0.203, 0.1202], ["Ca", 0.3864, 0.4107, 0.2849], ["Ca", 0.1241, 0.6057, 0.7208], ["O", 0.3225, 0.9159, 0.8855], ["O", 0.4452, 0.2302, 0.2765], ["O", 0.9146, 0.1066, 0.9792], ["Ca", 0.2067, 0.0653, 0.6436], ["O", 0.9921, 0.6218, 0.0982], ["O", 0.9762, 0.6331, 0.3586], ["Ca", 0.8536, 0.5061, 0.5134], ["Ca", 0.0422, 0.7595, 0.2017], ["Ca", 0.8652, 0.4558, 0.7831], ["Ca", 0.8743, 0.5588, 0.2463], ["O", 0.4939, 0.5962, 0.6178], ["O", 0.7009, 0.2367, 0.2055], ["O", 0.039, 0.2948, 0.9613], ["Ca", 0.0648, 0.0091, 0.2676], ["O", 0.2832, 0.6859, 0.7985], ["O", 0.6455, 0.0816, 0.9918], ["O", 0.6584, 0.1919, 0.7611], ["O", 0.621, 0.9772, 0.5353], ["O", 0.9046, 0.124, 0.2705], ["O", 0.4679, 0.8067, 0.4408], ["O", 0.7728, 0.6238, 0.8429], ["Ca", 0.7781, 0.1923, 0.884], ["Ca", 0.3255, 0.2616, 0.6623], ["Ca", 0.7431, 0.8425, 0.2242], ["Ca", 0.4279, 0.7584, 0.9124], ["O", 0.6692, 0.2237, 0.4548], ["O", 0.8703, 0.0746, 0.561], ["O", 0.1158, 0.8222, 0.0254], ["O", 0.1605, 0.0743, 0.0905], ["O", 0.7442, 0.4688, 0.3823], ["O", 0.1496, 0.1806, 0.3035], ["O", 0.0222, 0.5005, 0.8662], ["Ca", 0.3037, 0.1405, 0.3983], ["Ca", 0.7048, 0.8821, 0.6504], ["O", 0.7312, 0.4366, 0.6569], ["Sc", 0.5908, 0.1831, 0.3238], ["Ca", 0.6026, 0.676, 0.4671], ["Ca", 0.603, 0.3084, 0.0814], ["Ca", 0.634, 0.629, 0.7294], ["Ca", 0.8699, 0.7674, 0.4343], ["Ca", 0.1685, 0.8476, 0.4919], ["Ca", 0.131, 0.638, 0.9595], ["Sc", 0.9605, 0.971, 0.6429], ["O", 0.8968, 0.8896, 0.2951]]}, "run_times": ["r²SCAN and HSE06 on the channel's crystal in our DFT code (8 atoms): 26 s on 16 vCPUs (Intel Xeon).", "melt, quench and vibrations of the glass with PET-MAD, 6 runs (115 atoms): 2,684 to 2,909 s each on 4 vCPUs (AMD EPYC).", "r²SCAN relaxation of the glass in our DFT code, 6 runs (115 atoms): 146 to 559 s each on 16 vCPUs (AMD EPYC, Intel Xeon).", "levels of the glass in our DFT code, once with HSE06 and twice with dielectric-dependent PBE0, 6 runs (115 atoms): 338 to 557 s each on 16 vCPUs (AMD EPYC, Intel Xeon).", "melt and quench of the insulator on the channel with PET-MAD, 10 runs (227 atoms): 669 to 2,847 s each on 16 vCPUs (AMD EPYC, Intel Xeon).", "r²SCAN relaxation of the stack in our DFT code, 10 runs (227 atoms): 162 to 442 s each on 16 vCPUs (AMD EPYC, Intel Xeon)."]}